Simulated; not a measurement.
{"material": "LaPd₅ on diamond(111)", "family": "contacts to diamond", "design": {"semiconductor": "diamond", "face": "(111)", "contact": "LaPd5", "termination": null}, "name": "LaPd₅ on diamond(111)", "semiconductor": "diamond", "semiconductor_face": "(111)", "contact": "LaPd5", "contact_structure": "relaxed from COD 1522597", "contact_space_group": "P6/mmm", "spin": "none, so any magnetic order is left out", "terminating_element": null, "segregated_element": null, "method": "Periodic cells of alternating semiconductor and contact, each with two interfaces and its own orientation of the contact, which takes the strain. The learned potential PET-MAD chose each cell's endings and arrangement. Our DFT code then relaxed all but the semiconductor's middle in r²SCAN (PAW, 480 eV). A barrier joins r²SCAN's Fermi level to the bulk's HSE06 band edges through the electrostatic potential in that middle, with spin–orbit coupling in the valence edge. It and the interface energy are means of the cell's two interfaces. The interface energy is against the bulk semiconductor and the strained contact, whose strain energy is the learned potential's, at the chemical potentials given, which are in the middle of any range that is left free, and against the pure element for any added atoms. That with no reservoir has each cell at the potentials that favour it least, of those that the two crystals allow. A relaxation has settled once its forces are under 0.12 eV/Å and the next step promises under 0.03 eV, or once they are under 0.35 eV/Å and two steps have gained under 0.03 eV.", "check_against_measurements": {"summary": "This method failed its comparison with measurements on such contacts. Against published hole barriers of 38 contacts on bare or terminated diamond, it was 0.62 eV off (root mean square), and 0.31 eV too high on average. The difference between two contacts or terminations was 0.66 eV off, which ties with the 0.67 eV of predicting none. Compounds and interface energies are unchecked. That comparison came before terminated faces were made to keep their order, and a rerun of most of those cases was no better. The calculated gap is 5.30 eV, against a measured 5.47 (as quoted by Baumann and Nemanich, Journal of Applied Physics 83, 2072, 1998). So these values are this method's, and aren't known to be a real contact's.", "properties": {}}, "notes": ["every interface is clean and at 0 K; the search lets the outer 3 to 4 Å of each crystal mix, which for a reactive metal can take up most or all of the contact, as that may be only 11 Å thick", "the search is short and can miss the lowest arrangement, and the barriers have no image lowering or band bending", "the k-mesh is shifted to leave out the zone's centre, so states at a band's very edge aren't sampled; a negative barrier means that the Fermi level lies in the band, and its size is rough", "VASP supplied the band edges' small steps from the k-mesh to the true extrema, and the spin–orbit shift"], "caution": "Some of these results are doubtful; see the notes after them.", "electron_barrier_eV": 3.86, "hole_barrier_eV": 1.43, "hse06_band_gap_eV": 5.3, "interface_energy_J_per_m2": 3.33, "interface_energy_with_no_reservoir_J_per_m2": 3.79, "values_are": "means over the cells", "cells_without_a_result": 0, "barrier_standard_error_eV": 0.19, "barrier_standard_error_is": "from these cells' scatter", "chemical_potentials_against_the_elements_eV": {"C": 0.0, "La": -1.82, "Pd": -0.36}, "cells": [{"contact_face": "(10-10)", "contact_strains_percent": [-2.5, -5.8], "area_angstrom2": 22.0, "formula": "C80La4Pd16", "electron_barrier_eV": 3.68, "hole_barrier_eV": 1.62, "interface_energy_J_per_m2": 3.52, "k_mesh": [6, 6, 1], "largest_force_eV_per_angstrom": 0.291, "relaxation_settled": true, "thickest_mixed_layer_angstrom": 0.0, "contact_atoms": 20, "contact_atoms_over_3.6_angstrom_from_the_semiconductors": 16, "structure_from_the_learned_potential": {"lattice_angstrom": [[0.0, 4.361, 0.0], [-5.035, 0.0, 0.0], [1.239, -1.277, 37.672]], "species": ["Pd", "Pd", "Pd", "Pd", "La", "Pd", "C", "C", "C", "C", "C", "C", "C", "C", "C", "C", "C", "C", "C", "C", "C", "C", "C", "C", "C", "C", "C", "C", "C", "C", "C", "C", "C", "C", "C", "C", "C", "C", "C", "C", "C", "C", "C", "C", "C", "C", "C", "C", "C", "C", "C", "C", "C", "C", "C", "C", "C", "C", "C", "C", "C", "C", "C", "C", "C", "C", "C", "C", "C", "C", "C", "C", "C", "C", "C", "C", "C", "C", "C", "C", "C", "C", "C", "C", "C", "C", "Pd", "La", "Pd", "Pd", "Pd", "Pd", "La", "Pd", "Pd", "Pd", "Pd", "Pd", "La", "Pd"], "cartesian_positions_angstrom": [[-2.516, 1.007, -15.876], [-1.071, 3.182, -15.217], [-3.593, 3.195, -14.756], [0.008, 0.993, -14.141], [-2.46, 1.138, -12.73], [-4.997, 3.164, -12.377], [-3.796, 2.197, -10.525], [-2.516, 4.358, -10.522], [-1.232, 2.2, -10.522], [-5.039, 4.324, -10.501], [-3.774, 0.718, -10.104], [-1.261, 0.722, -10.093], [-2.514, 2.923, -10.095], [-5.031, 2.896, -9.982], [-3.775, 0.731, -8.471], [-1.246, 0.728, -8.469], [-2.515, 2.904, -8.47], [-5.036, 2.906, -8.44], [-5.032, 1.45, -7.957], [-2.508, 1.454, -7.977], [-3.774, 3.633, -7.967], [-1.259, 3.636, -7.962], [-5.035, 1.45, -6.41], [-3.777, 3.637, -6.42], [-2.512, 1.456, -6.42], [-1.262, 3.633, -6.412], [-1.256, 2.18, -5.904], [-3.773, 2.182, -5.908], [-5.035, -0.002, -5.902], [-2.521, 0.001, -5.906], [-1.254, 2.178, -4.365], [-5.032, -0.002, -4.364], [-3.772, 2.183, -4.366], [-2.516, -0.002, -4.363], [-3.774, 0.73, -3.856], [0.005, 2.907, -3.853], [-1.256, 0.723, -3.853], [-2.513, 2.905, -3.853], [-3.777, 0.727, -2.313], [0.0, 2.907, -2.313], [-1.259, 0.727, -2.313], [-2.518, 2.907, -2.313], [-2.518, 1.454, -1.799], [-3.777, 3.634, -1.799], [0.0, 1.454, -1.799], [-1.259, 3.634, -1.799], [-2.518, 1.454, -0.257], [-3.777, 3.634, -0.257], [0.0, 1.454, -0.257], [-1.259, 3.634, -0.257], [-1.259, 2.18, 0.257], [-2.518, 4.361, 0.257], [-3.777, 2.18, 0.257], [0.0, 4.361, 0.257], [-1.259, 2.18, 1.799], [-2.518, 4.361, 1.799], [-3.777, 2.18, 1.799], [0.0, 4.361, 1.799], [0.0, 2.907, 2.313], [-1.259, 0.727, 2.313], [-2.518, 2.907, 2.313], [-3.777, 0.727, 2.313], [0.004, 2.912, 3.854], [-1.26, 0.728, 3.853], [-2.524, 2.912, 3.859], [-3.776, 0.735, 3.855], [-2.518, 1.456, 4.368], [-5.036, 1.455, 4.368], [-1.259, 3.637, 4.365], [-3.779, 3.645, 4.371], [-1.261, 3.652, 5.908], [-5.032, 1.462, 5.917], [-2.518, 1.459, 5.915], [-3.776, 3.642, 5.926], [-1.259, 2.195, 6.387], [-0.006, 0.004, 6.423], [-2.513, 0.005, 6.42], [-3.773, 2.192, 6.43], [-1.262, 2.206, 7.93], [-2.527, 0.016, 8.038], [-3.776, 2.176, 8.05], [-5.04, 0.018, 8.047], [-1.267, 0.774, 8.438], [-3.781, 0.735, 8.459], [-2.494, 2.905, 8.469], [-0.026, 2.904, 8.469], [-1.225, 1.942, 10.327], [-3.723, 3.976, 10.679], [-1.261, 4.103, 12.096], [-4.856, 1.903, 12.698], [-2.334, 1.914, 13.181], [-3.787, 4.089, 13.823], [-1.252, 4.097, 15.374], [-3.994, 1.909, 15.398], [-3.76, 4.09, 17.004], [-2.212, 1.911, 17.441], [-4.729, 1.909, 18.184], [-1.243, 4.09, 18.619], [-3.774, 4.092, 20.247], [-1.476, 1.91, 20.225]]}, "structure_relaxed_in_r2scan": {"lattice_angstrom": [[0.0, 4.361, 0.0], [-5.035, 0.0, 0.0], [1.261, -1.46, 37.641]], "species": ["Pd", "Pd", "Pd", "Pd", "La", "Pd", "C", "C", "C", "C", "C", "C", "C", "C", "C", "C", "C", "C", "C", "C", "C", "C", "C", "C", "C", "C", "C", "C", "C", "C", "C", "C", "C", "C", "C", "C", "C", "C", "C", "C", "C", "C", "C", "C", "C", "C", "C", "C", "C", "C", "C", "C", "C", "C", "C", "C", "C", "C", "C", "C", "C", "C", "C", "C", "C", "C", "C", "C", "C", "C", "C", "C", "C", "C", "C", "C", "C", "C", "C", "C", "C", "C", "C", "C", "C", "C", "Pd", "La", "Pd", "Pd", "Pd", "Pd", "La", "Pd", "Pd", "Pd", "Pd", "Pd", "La", "Pd"], "cartesian_positions_angstrom": [[-2.558, 1.139, -15.832], [-1.12, 3.311, -15.208], [-3.64, 3.333, -14.761], [-0.036, 1.138, -14.157], [-2.541, 1.302, -12.649], [-5.132, 3.364, -12.447], [-3.791, 2.194, -10.485], [-2.518, 4.359, -10.5], [-1.241, 2.203, -10.51], [-5.04, 4.332, -10.532], [-3.777, 0.725, -10.1], [-1.258, 0.727, -10.094], [-2.517, 2.916, -10.088], [-5.033, 2.905, -10.005], [-3.786, 0.726, -8.476], [-1.252, 0.734, -8.478], [-2.516, 2.898, -8.468], [-5.041, 2.911, -8.458], [-5.033, 1.462, -7.968], [-2.52, 1.446, -7.983], [-3.776, 3.63, -7.975], [-1.264, 3.639, -7.969], [-5.035, 1.453, -6.42], [-3.777, 3.638, -6.425], [-2.52, 1.452, -6.423], [-1.263, 3.635, -6.418], [-1.26, 2.179, -5.911], [-3.776, 2.184, -5.913], [-5.038, 0.002, -5.911], [-2.521, 0.0, -5.91], [-1.26, 2.183, -4.367], [-5.039, 0.0, -4.369], [-3.779, 2.177, -4.368], [-2.516, -0.0, -4.366], [-3.777, 0.723, -3.856], [-0.0, 2.909, -3.855], [-1.26, 0.729, -3.854], [-2.522, 2.906, -3.856], [-3.777, 0.727, -2.313], [0.0, 2.907, -2.313], [-1.259, 0.727, -2.313], [-2.518, 2.907, -2.313], [-2.518, 1.454, -1.799], [-3.777, 3.634, -1.799], [0.0, 1.454, -1.799], [-1.259, 3.634, -1.799], [-2.518, 1.454, -0.257], [-3.777, 3.634, -0.257], [0.0, 1.454, -0.257], [-1.259, 3.634, -0.257], [-1.259, 2.18, 0.257], [-2.518, 4.361, 0.257], [-3.777, 2.18, 0.257], [0.0, 4.361, 0.257], [-1.259, 2.18, 1.799], [-2.518, 4.361, 1.799], [-3.777, 2.18, 1.799], [0.0, 4.361, 1.799], [0.0, 2.907, 2.313], [-1.259, 0.727, 2.313], [-2.518, 2.907, 2.313], [-3.777, 0.727, 2.313], [0.003, 2.907, 3.857], [-1.258, 0.72, 3.854], [-2.521, 2.906, 3.858], [-3.778, 0.725, 3.854], [-2.518, 1.449, 4.364], [-5.034, 1.45, 4.365], [-1.259, 3.631, 4.367], [-3.776, 3.636, 4.371], [-1.257, 3.627, 5.912], [-5.03, 1.453, 5.915], [-2.521, 1.45, 5.914], [-3.778, 3.638, 5.93], [-1.258, 2.176, 6.398], [-0.008, -0.002, 6.422], [-2.51, -0.006, 6.424], [-3.774, 2.188, 6.418], [-1.258, 2.182, 7.945], [-2.518, -0.001, 8.04], [-3.778, 2.171, 8.037], [-5.035, 0.001, 8.046], [-1.263, 0.756, 8.473], [-3.777, 0.728, 8.443], [-2.5, 2.884, 8.456], [-0.017, 2.892, 8.428], [-1.352, 1.753, 10.382], [-3.799, 3.81, 10.596], [-1.295, 3.987, 12.097], [-4.898, 1.794, 12.701], [-2.377, 1.817, 13.153], [-3.818, 3.993, 13.776], [-1.277, 4.017, 15.352], [-4.01, 1.827, 15.381], [-3.771, 4.02, 16.996], [-2.218, 1.846, 17.424], [-4.736, 1.845, 18.161], [-1.253, 4.029, 18.589], [-3.794, 4.035, 20.232], [-1.492, 1.856, 20.204]]}}, {"contact_face": "(0001)", "contact_strains_percent": [-5.8, -5.8], "area_angstrom2": 22.0, "formula": "C72La4Pd17", "electron_barrier_eV": 4.05, "hole_barrier_eV": 1.24, "interface_energy_J_per_m2": 3.13, "k_mesh": [6, 6, 1], "largest_force_eV_per_angstrom": 0.315, "relaxation_settled": true, "thickest_mixed_layer_angstrom": 0.0, "contact_atoms": 21, "contact_atoms_over_3.6_angstrom_from_the_semiconductors": 15, "structure_from_the_learned_potential": {"lattice_angstrom": [[5.035, 0.0, 0.0], [-2.518, 4.361, 0.0], [0.001, -1.455, 35.264]], "species": ["Pd", "Pd", "Pd", "La", "Pd", "Pd", "C", "C", "C", "C", "C", "C", "C", "C", "C", "C", "C", "C", "C", "C", "C", "C", "C", "C", "C", "C", "C", "C", "C", "C", "C", "C", "C", "C", "C", "C", "C", "C", "C", "C", "C", "C", "C", "C", "C", "C", "C", "C", "C", "C", "C", "C", "C", "C", "C", "C", "C", "C", "C", "C", "C", "C", "C", "C", "C", "C", "C", "C", "C", "C", "C", "C", "C", "C", "C", "C", "C", "C", "Pd", "Pd", "La", "Pd", "Pd", "Pd", "Pd", "Pd", "La", "Pd", "Pd", "Pd", "Pd", "Pd", "La"], "cartesian_positions_angstrom": [[-1.452, 3.306, -12.959], [1.077, 3.969, -12.964], [0.387, 1.447, -12.961], [2.523, 1.454, -11.004], [0.004, 2.908, -10.538], [2.522, 4.363, -10.292], [3.819, 0.709, -8.46], [1.236, 0.711, -8.465], [2.524, 2.948, -8.462], [0.004, 2.91, -8.448], [2.528, 1.455, -8.128], [1.259, 3.632, -7.963], [0.008, 1.462, -7.965], [-1.247, 3.634, -7.963], [2.522, 1.455, -6.424], [1.264, 3.637, -6.407], [0.005, 1.455, -6.407], [-1.252, 3.638, -6.407], [2.524, 0.0, -5.913], [1.265, 2.178, -5.91], [3.781, 2.182, -5.917], [-2.514, 4.363, -5.907], [2.517, 4.364, -4.358], [3.772, 2.179, -4.362], [1.265, 2.178, -4.367], [2.518, 0.006, -4.368], [1.261, 0.729, -3.846], [0.004, 2.904, -3.858], [3.774, 0.73, -3.854], [2.518, 2.911, -3.856], [1.259, 0.727, -2.313], [0.0, 2.907, -2.313], [3.777, 0.727, -2.313], [2.518, 2.907, -2.313], [2.518, 1.454, -1.799], [1.259, 3.634, -1.799], [0.0, 1.454, -1.799], [-1.259, 3.634, -1.799], [2.518, 1.454, -0.257], [1.259, 3.634, -0.257], [0.0, 1.454, -0.257], [-1.259, 3.634, -0.257], [-1.259, 2.18, 0.257], [-2.518, 4.361, 0.257], [1.259, 2.18, 0.257], [0.0, 4.361, 0.257], [-1.259, 2.18, 1.799], [-2.518, 4.361, 1.799], [1.259, 2.18, 1.799], [0.0, 4.361, 1.799], [0.0, 2.907, 2.313], [1.259, 0.727, 2.313], [2.518, 2.907, 2.313], [3.777, 0.727, 2.313], [0.001, 2.908, 3.846], [1.259, 0.728, 3.849], [2.52, 2.907, 3.857], [3.773, 0.728, 3.846], [-0.003, 1.454, 4.362], [2.516, 1.452, 4.361], [-1.254, 3.636, 4.361], [1.258, 3.637, 4.359], [-0.004, 1.45, 5.901], [2.516, 1.448, 5.915], [-1.252, 3.634, 5.918], [1.255, 3.634, 5.916], [2.518, 4.36, 6.408], [3.777, 2.176, 6.411], [1.254, 2.176, 6.408], [0.002, 4.361, 6.423], [1.257, 2.18, 7.965], [2.519, 4.352, 7.966], [3.772, 2.18, 7.966], [-0.001, 4.365, 8.121], [2.516, 2.898, 8.435], [-0.005, 2.869, 8.465], [3.812, 0.746, 8.467], [1.223, 0.747, 8.47], [0.0, 1.459, 10.3], [2.518, 2.91, 10.536], [0.003, 4.361, 11.001], [1.063, 2.516, 12.96], [3.592, 1.839, 12.962], [-2.122, 4.366, 12.966], [0.003, 1.458, 15.36], [2.522, 2.907, 15.345], [0.004, 4.36, 15.182], [-3.213, 4.363, 17.633], [1.609, 1.578, 17.634], [-0.909, 2.787, 17.633], [0.001, 1.456, 19.92], [2.521, 2.908, 19.906], [0.002, 4.359, 20.096]]}, "structure_relaxed_in_r2scan": {"lattice_angstrom": [[5.035, 0.0, 0.0], [-2.518, 4.361, 0.0], [0.006, -1.457, 35.306]], "species": ["Pd", "Pd", "Pd", "La", "Pd", "Pd", "C", "C", "C", "C", "C", "C", "C", "C", "C", "C", "C", "C", "C", "C", "C", "C", "C", "C", "C", "C", "C", "C", "C", "C", "C", "C", "C", "C", "C", "C", "C", "C", "C", "C", "C", "C", "C", "C", "C", "C", "C", "C", "C", "C", "C", "C", "C", "C", "C", "C", "C", "C", "C", "C", "C", "C", "C", "C", "C", "C", "C", "C", "C", "C", "C", "C", "C", "C", "C", "C", "C", "C", "Pd", "Pd", "La", "Pd", "Pd", "Pd", "Pd", "Pd", "La", "Pd", "Pd", "Pd", "Pd", "Pd", "La"], "cartesian_positions_angstrom": [[-1.441, 3.328, -12.983], [1.078, 3.936, -12.989], [0.35, 1.44, -12.981], [2.517, 1.453, -11.022], [0.0, 2.91, -10.57], [2.508, 4.363, -10.243], [3.809, 0.704, -8.472], [1.228, 0.708, -8.474], [2.518, 2.94, -8.474], [0.001, 2.905, -8.462], [2.517, 1.452, -8.14], [1.255, 3.628, -7.969], [-0.0, 1.458, -7.967], [-1.254, 3.63, -7.971], [2.516, 1.451, -6.44], [1.252, 3.631, -6.416], [0.003, 1.459, -6.416], [-1.253, 3.635, -6.417], [2.516, 0.004, -5.92], [1.261, 2.18, -5.921], [3.775, 2.179, -5.927], [-2.518, 4.362, -5.907], [2.52, 4.36, -4.37], [3.774, 2.178, -4.374], [1.266, 2.177, -4.365], [2.52, 0.002, -4.366], [1.259, 0.724, -3.856], [-0.002, 2.905, -3.859], [3.781, 0.726, -3.856], [2.522, 2.909, -3.854], [1.259, 0.727, -2.313], [0.0, 2.907, -2.313], [3.777, 0.727, -2.313], [2.518, 2.907, -2.313], [2.518, 1.454, -1.799], [1.259, 3.634, -1.799], [0.0, 1.454, -1.799], [-1.259, 3.634, -1.799], [2.518, 1.454, -0.257], [1.259, 3.634, -0.257], [0.0, 1.454, -0.257], [-1.259, 3.634, -0.257], [-1.259, 2.18, 0.257], [-2.518, 4.361, 0.257], [1.259, 2.18, 0.257], [0.0, 4.361, 0.257], [-1.259, 2.18, 1.799], [-2.518, 4.361, 1.799], [1.259, 2.18, 1.799], [0.0, 4.361, 1.799], [0.0, 2.907, 2.313], [1.259, 0.727, 2.313], [2.518, 2.907, 2.313], [3.777, 0.727, 2.313], [-0.003, 2.91, 3.855], [1.257, 0.724, 3.854], [2.52, 2.909, 3.868], [3.775, 0.727, 3.854], [-0.001, 1.455, 4.368], [2.515, 1.448, 4.366], [-1.254, 3.638, 4.376], [1.252, 3.636, 4.368], [-0.0, 1.455, 5.905], [2.517, 1.451, 5.917], [-1.259, 3.636, 5.929], [1.255, 3.636, 5.921], [2.514, 4.36, 6.414], [3.773, 2.18, 6.415], [1.262, 2.182, 6.412], [-0.001, 4.363, 6.441], [1.265, 2.184, 7.966], [2.517, 4.357, 7.968], [3.773, 2.184, 7.97], [-0.001, 4.361, 8.143], [2.518, 2.908, 8.463], [0.001, 2.869, 8.474], [3.807, 0.747, 8.475], [1.223, 0.748, 8.474], [0.009, 1.449, 10.244], [2.522, 2.91, 10.57], [0.002, 4.363, 11.022], [1.072, 2.483, 12.984], [3.603, 1.866, 12.985], [-2.157, 4.357, 12.991], [0.004, 1.452, 15.38], [2.52, 2.905, 15.369], [0.006, 4.361, 15.213], [-3.221, 4.361, 17.654], [1.617, 1.568, 17.653], [-0.895, 2.804, 17.653], [0.003, 1.45, 19.937], [2.521, 2.906, 19.925], [0.004, 4.361, 20.098]]}}], "notes_on_the_results": {"notes": ["the search could add or remove atoms at the chemical potentials given, as if from a reservoir, and the interface energy includes what that gained; had the two crystals been their only source, with pure elements left over, the same cells would give 3.79 J/m², or less if those elements reacted in turn", "in cell 2 the thin contact has sheared, changed its structure or lost its order, as most atoms in its middle have left its crystal's sites, and the interface energy includes what that gained"]}, "run_times": ["structure search with the learned potential PET-MAD, 2 runs (93 to 100 atoms): 496 to 988 s each on 16 vCPUs (AMD EPYC).", "r²SCAN relaxation in our DFT code, 2 runs (93 to 100 atoms): 141 to 165 s each on 16 vCPUs (AMD EPYC).", "r²SCAN single point in our DFT code (100 atoms): 123 s on 16 vCPUs (AMD EPYC).", "r²SCAN single point in our DFT code (93 atoms): 74 s on 16 vCPUs (AMD EPYC)."]}